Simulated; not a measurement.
{"formula": "CuNiS4", "space_group": "C2/c", "property": "orbital make-up of the electronic states", "method": {"name": "r²SCAN+rVV10, with Löwdin's projections of the states", "program": "our DFT code", "known_error": "In our tests on 61 crystals, our DFT code and VASP agreed within 0.05 eV on a centre and 1 point on a share nine times in ten, but another choice of orbitals often changes a share by 10 to 60% of itself, and typically moves a centre by 0.1 eV, or by 0.3 for an early metal's d and 0.7 for a metal's p."}, "notes": ["Our DFT code projects the states on free atoms' orbitals, made orthogonal by Löwdin's method, and our own script averages over energy, so counts and shares are approximate.", "A shell's centre is the mean energy of the middle 80% of its filled states, over all its element's atoms, and its marks are the means around their 10% and 90% points. Its count includes its share of the bonds, so a formally empty shell has one too.", "Energies are from the Fermi level, and states are counted down to −12 eV, or −17 for S 3p. A shell may have gaps between its marks, so its centre is a mean and needn't be a level. Weight in a distant band can pull a mark far out, and the centre too.", "Densities of states are of both spins, and are converged to about 5%, except beside narrow peaks and in dips. Those at the Fermi level are averaged over about 0.1 eV, so beside a steep edge they take in its tail.", "The rest of the states lies in shells that aren't named, such as most elements' outer s, or in no orbital, as between the atoms. Most metals' empty p shells aren't projected on, so their neighbours' counts and shares take in part of that weight."], "caution": "The crystal's structure or ground state is in some doubt; see the notes after the results.", "structure": {"cell": {"a": 12.149, "b": 7.216, "c": 5.404, "beta": 115.4}, "sites": [["Cu", "4e", 0, 0.267, 0.25], ["Ni", "4c", 0.25, 0.25, 0], ["S", "8f", 0.0684, 0.1799, 0.9465], ["S", "8f", 0.1956, 0.328, 0.5679]], "relaxed_in": "r²SCAN+rVV10", "starting_structure": "a calculated one from the Alexandria database"}, "values": {"filled_shells": {"Cu 3d": {"electrons_per_atom": 9.6, "centre_eV": -3.2, "lower_mark_eV": -5.0, "upper_mark_eV": -2.0}, "Ni 3d": {"electrons_per_atom": 8.7, "centre_eV": -2.18, "lower_mark_eV": -4.6, "upper_mark_eV": -0.8}, "S 3p": {"electrons_per_atom": 4.4, "centre_eV": -4.61, "lower_mark_eV": -8.2, "upper_mark_eV": -1.3}}, "states_at_the_fermi_level_per_eV_per_atom": 0.37, "mean_states_per_eV_per_atom_in_ranges_from_the_fermi_level": {"−1.5 to 0 eV": 0.57, "−0.3 to 0 eV": 0.43, "0 to 0.3 eV": 0.43, "0 to 1.5 eV": 0.32}, "shares_at_the_fermi_level_percent": {"S 3p": 57, "Ni 3d": 24, "Cu 3d": 14, "the rest": 5}, "states_at_the_fermi_level_per_eV_per_atom_of_its_element": {"Cu 3d": 0.31, "Ni 3d": 0.52, "S 3p": 0.32}}, "ground_state": {"method": "r²SCAN+rVV10", "program": "our DFT code", "energy_above_hull_meV_per_atom": 151, "magnetic_order": "ferromagnetic", "kind_of_order_is_decided_in_this_method": false}, "notes_on_the_results": {"notes": ["Within 1.5 eV of the Fermi level the density of states, per eV and atom and averaged over about 0.1 eV, is highest (0.89) at the lower end of that range. Within 1.5 eV of the Fermi level it is lowest (0.12) at the upper end of that range.", "The remaining notes are on the crystal's structure and ground state.", "The crystal's relaxation moved far from the starting structure.", "The magnetic order is undecided, since the lowest states are too close to rank with confidence. DFT often gives a metal weak moments that the real one lacks, so this one's may not be real."]}, "run_times": {"this_property": ["Our DFT code, r²SCAN+rVV10 single point with density of states (12 atoms, 252 k-points, 1,694-point k-mesh for the density of states, spin-polarised): 84 s on 16 vCPUs (AMD EPYC)."]}}